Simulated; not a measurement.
{"formula": "Sc5Ru4Ge", "space_group": "P4/mmm", "property": "optical response and colour of a metal", "method": {"name": "r²SCAN", "program": "dft", "known_error": "In our tests on 21 metals, its reflectance near 633 nm missed the measured one by 4 percentage points in the median, but by 19 to 28 in copper, TiN and AuAl₂, and in an earlier test by 38 in VN."}, "notes": ["The spectrum is that of independent particles, without local fields or spin–orbit coupling. The free electrons' damping isn't calculated, but taken as 0.1 eV. The transitions between bands are smeared by 0.1 eV, and their lifetimes, which would smooth peaks and dips, are left out.", "A reflectance is a flat surface's at normal incidence, and the colour is that of its mirror reflection in daylight. They and ε are means over polarisations. The film is free-standing and has that mean ε, and the sunlight is AM1.5G. The sphere is far smaller than the wavelength, and a value for a range is a mean over photon energy. The dip is the lowest clear local minimum from 390 to 750 nm, and its place is only rough.", "The lowest plasmon is taken as the first energy at which ε₁ rises through zero with an ε₂ under 2, or under 5 if that zero is sharp. The strongest peak of energy loss can lie far higher. Over 8 eV ε₁ often grazes zero, so the plasmon can be many eV wide, and another zero could have counted. Its energy hasn't been tested against measurement."], "values": {"unscreened_plasma_energy_of_free_electrons_eV": 5.58, "least_unscreened_plasma_energy_over_polarisations_eV": 3.43, "polarisation_of_plasmon_and_onset": "across c", "lowest_plasmon_eV": 12.75, "interband_onset_eV": null, "reflectance_percent": {"450 nm": 42, "550 nm": 47, "633 nm": 45, "650 nm": 46}, "permittivity_at_633_nm": {"ε1": 2.2, "ε2": 14}, "dip_in_reflectance": {"wavelength_nm": 460, "reflectance_percent": 41}, "interband_ε2": {"0.5 eV": 51, "0.75 eV": 15, "1 eV": 12, "1.25 eV": 32, "1.5 eV": 16, "2 eV": 14, "3 eV": 15, "5 eV": 12}, "colour_CIELAB": {"L*": 73, "a*": -2, "b*": 4, "C*": 4}, "sunlight_absorbed_by_an_opaque_piece_percent": 42, "daylight_through_a_10_nm_film_percent": 29, "width_of_hyperbolic_range_eV": 0.11, "absorption_of_a_small_sphere_in_water_um2_per_um3": {"400 to 700 nm": 14, "700 to 1350 nm": 7.1}, "mean_interband_ε2_from_800_to_2500_nm": 22}, "structure": {"cell": {"a": 3.246, "c": 15.867}, "sites": [["Sc", "1a", 0, 0, 0], ["Sc", "2g", 0, 0, 0.1974], ["Sc", "2g", 0, 0, 0.392], ["Ru", "2h", 0.5, 0.5, 0.1012], ["Ru", "2h", 0.5, 0.5, 0.3027], ["Ge", "1d", 0.5, 0.5, 0.5]], "relaxed_in": "r²SCAN", "starting_structure": "a calculated one from the Open Quantum Materials Database"}, "ground_state": {"method": "r²SCAN", "program": "dft", "energy_above_hull_meV_per_atom": 25, "magnetic_order": "none"}, "notes_on_the_results": {"notes": ["The free electrons' plasma energy is 5.58 eV (6.4 across c and 3.4 along c). The plasmon is given for light polarised across c, where the crystal conducts best. That polarisation's ε₁ first rises through zero at 1.72 eV, but with an ε₂ of 13 that is too damped to count as a plasmon. The lowest zero that is sharp, or has little loss, is the plasmon at 12.75 eV.", "Up to 8 eV, the mean ε₂ of the transitions between bands has local peaks of 33 at 1.2 eV and 20 at 3.9 eV. For light polarised across c, the ε₂ of the transitions between bands is already over 1 at 0.3 eV, the lowest energy that is looked at, so no onset is given. A clear window, in which it stays under 1 just above the plasmon, is looked for only where the plasmon lies under 5 eV.", "At 633 nm, by axis, ε is 3.6 + 14i across c and −0.49 + 14i along c. Depending on the polarisation, it reflects 44% across c and 49% along c, a contrast of 5 points.", "The absorption of a small sphere of it in water has no strong, clear peak between 0.5 and 5 eV, but rises to 43 μm² per μm³ by 5 eV. The sphere's plasmon needs ε₁ near −3.5 and a small ε₂.", "From 0.95 eV to 1.06 eV the crystal is hyperbolic: ε₁ is negative for one polarisation and positive for another, and in both larger in size than ε₂. The loss matters least at 1.00 eV, where ε is −26 + 12i across c and 27 + 21i along c. Its lower end is set by the positive ε₁, and just beyond it ε is 14 + 15i along c. Its upper end is set by the positive ε₁, and just beyond it ε is 38 + 40i along c."]}, "run_times": {"this_property": ["r²SCAN single point with independent-particle optics (10 atoms, 507 k-points, 163 bands, k·p interpolation between the k-points): 2.2 min on 4 vCPUs (AMD EPYC)."]}}